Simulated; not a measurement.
{"material": "RhSn₂ on 3C-SiC(001)", "family": "contacts to silicon carbide", "design": {"semiconductor": "3C-SiC", "face": "(001)", "contact": "RhSn2"}, "name": "RhSn₂ on 3C-SiC(001)", "semiconductor": "3C-SiC", "semiconductor_face": "(001)", "contact": "RhSn2", "contact_structure": "relaxed from COD 1523795", "contact_space_group": "I4/mcm", "spin": "none, so any magnetic order is left out", "terminating_element": null, "segregated_element": null, "method": "Periodic cells of alternating semiconductor and contact, each with two interfaces and its own orientation of the contact, which takes the strain. The learned potential PET-MAD chose each cell's endings and arrangement. Our DFT code then relaxed all but the semiconductor's middle in r²SCAN (PAW, 480 eV). A barrier joins r²SCAN's Fermi level to the bulk's HSE06 band edges through the electrostatic potential in that middle, with spin–orbit coupling in the valence edge. It and the interface energy are means of the cell's two interfaces. The interface energy is against the bulk semiconductor and the strained contact, whose strain energy is the learned potential's, at the chemical potentials given, which are in the middle of any range that is left free, and against the pure element for any added atoms. That with no reservoir has each cell at the potentials that favour it least, of those that the two crystals allow. A relaxation has settled once its forces are under 0.12 eV/Å and the next step promises under 0.03 eV, or once they are under 0.35 eV/Å and two steps have gained under 0.03 eV.", "check_against_measurements": {"summary": "This method failed its comparison with measurements on such contacts. Against 8 published barriers of cleanly laid or reacted contacts on bare 6H-SiC, it was 0.39 eV off (root mean square), and 0.18 eV too high on average. Seven more, on oxygen-covered 3C-SiC, were 0.71 eV too low. Over all 15, the difference between two contacts was 0.51 eV off, which is worse than the 0.41 eV of predicting none, and had the right sign in only 12 of 23 pairs that differ by 0.2 eV or more. Most compounds, and interface energies, are unchecked. The calculated gaps are 0.11 to 0.14 eV under the measured ones in Hara's thesis (Kyoto University). So these values are this method's, and aren't known to be a real contact's.", "properties": {}}, "notes": ["every interface is clean and at 0 K; the search lets the outer 3 to 4 Å of each crystal mix, which for a reactive metal can take up most or all of the contact, as that may be only 11 Å thick", "the search is short and can miss the lowest arrangement, and the barriers have no image lowering or band bending", "the k-mesh is shifted to leave out the zone's centre, so states at a band's very edge aren't sampled; a negative barrier means that the Fermi level lies in the band, and its size is rough", "VASP supplied the band edges' small steps from the k-mesh to the true extrema, and the spin–orbit shift"], "electron_barrier_eV": 0.86, "hole_barrier_eV": 1.36, "hse06_band_gap_eV": 2.22, "interface_energy_J_per_m2": 1.15, "interface_energy_with_no_reservoir_J_per_m2": 2.13, "values_are": "means over the cells", "cells_without_a_result": 0, "barrier_standard_error_eV": 0.19, "barrier_standard_error_is": "from the 0.27 eV by which such a contact's cells usually scatter", "chemical_potentials_against_the_elements_eV": {"Si": -0.36, "C": -0.36, "Rh": -0.66, "Sn": -0.33}, "cells": [{"contact_face": "(001)", "contact_strains_percent": [-4.3, -4.3], "area_angstrom2": 37.9, "formula": "C36Rh13Si40Sn16", "electron_barrier_eV": 0.94, "hole_barrier_eV": 1.28, "interface_energy_J_per_m2": 0.97, "k_mesh": [4, 4, 1], "largest_force_eV_per_angstrom": 0.05, "relaxation_settled": true, "thickest_mixed_layer_angstrom": 0.0, "contact_atoms": 29, "contact_atoms_over_3.6_angstrom_from_the_semiconductors": 20, "structure_from_the_learned_potential": {"lattice_angstrom": [[6.157, 0.0, 0.0], [0.0, 6.157, 0.0], [-0.003, -3.09, 35.712]], "species": ["Rh", "Rh", "Sn", "Sn", "Sn", "Sn", "Rh", "Rh", "Rh", "Si", "Si", "Si", "Si", "C", "C", "C", "C", "Si", "Si", "Si", "Si", "C", "C", "C", "C", "Si", "Si", "Si", "Si", "C", "C", "C", "C", "Si", "Si", "Si", "Si", "C", "C", "C", "C", "Si", "Si", "Si", "Si", "C", "C", "C", "C", "Si", "Si", "Si", "Si", "C", "C", "C", "C", "Si", "Si", "Si", "Si", "C", "C", "C", "C", "Si", "Si", "Si", "Si", "C", "C", "C", "C", "Si", "Si", "Si", "Si", "C", "C", "C", "C", "Si", "Si", "Si", "Si", "Rh", "Rh", "Rh", "Rh", "Sn", "Sn", "Sn", "Sn", "Rh", "Rh", "Sn", "Sn", "Sn", "Sn", "Rh", "Rh", "Sn", "Sn", "Sn", "Sn"], "cartesian_positions_angstrom": [[3.081, 1.544, -15.38], [0.003, 4.622, -15.368], [1.563, 0.002, -13.731], [4.604, 3.08, -13.729], [4.704, 0.1, -13.672], [1.46, 2.984, -13.675], [6.16, 4.621, -12.174], [3.082, 4.622, -12.15], [3.082, 1.544, -12.103], [4.829, 1.547, -10.386], [1.325, 1.543, -10.387], [1.521, 4.623, -10.343], [4.638, 4.623, -10.343], [4.63, 3.084, -9.256], [1.524, 3.082, -9.256], [4.633, 0.007, -9.257], [1.525, 0.006, -9.257], [3.077, 3.074, -8.195], [3.079, 0.014, -8.197], [0.001, 6.154, -8.159], [6.156, 3.09, -8.158], [3.078, 4.623, -7.099], [3.077, 1.542, -7.087], [-0.001, 1.543, -7.073], [6.155, 4.622, -7.065], [1.545, 4.62, -5.994], [4.611, 4.62, -5.993], [1.542, 1.541, -5.991], [4.614, 1.542, -5.992], [1.541, 0.001, -4.898], [1.541, 3.081, -4.898], [4.616, 0.002, -4.898], [4.616, 3.081, -4.897], [3.079, 3.079, -3.81], [3.079, 0.0, -3.81], [6.157, 3.079, -3.81], [6.157, 0.0, -3.81], [3.079, 4.618, -2.721], [3.079, 1.539, -2.721], [6.157, 4.618, -2.721], [6.157, 1.539, -2.721], [4.618, 1.539, -1.633], [4.618, 4.618, -1.633], [1.539, 1.539, -1.633], [1.539, 4.618, -1.633], [4.618, 3.079, -0.544], [4.618, 0.0, -0.544], [1.539, 3.079, -0.544], [1.539, 0.0, -0.544], [0.0, 0.0, 0.544], [0.0, 3.079, 0.544], [3.079, 0.0, 0.544], [3.079, 3.079, 0.544], [0.0, 1.539, 1.633], [0.0, 4.618, 1.633], [3.079, 1.539, 1.633], [3.079, 4.618, 1.633], [1.539, 4.618, 2.721], [1.539, 1.539, 2.721], [4.618, 4.618, 2.721], [4.618, 1.539, 2.721], [1.539, 0.0, 3.81], [1.539, 3.079, 3.81], [4.618, 0.0, 3.81], [4.618, 3.079, 3.81], [3.079, 3.078, 4.901], [3.079, -0.002, 4.901], [6.157, 3.077, 4.901], [6.157, -0.001, 4.901], [3.079, 1.538, 5.993], [3.079, 4.616, 5.992], [6.157, 4.616, 5.993], [6.157, 1.538, 5.992], [4.617, 4.615, 7.084], [4.62, 1.537, 7.084], [1.539, 1.537, 7.084], [1.541, 4.615, 7.084], [4.618, 3.076, 8.168], [1.539, 3.076, 8.169], [4.618, 6.154, 8.169], [1.54, 6.154, 8.168], [3.081, 6.166, 9.281], [3.079, 3.062, 9.281], [0.002, 6.14, 9.281], [6.157, 3.087, 9.281], [3.076, 4.611, 11.042], [6.154, 1.532, 11.041], [3.076, 1.532, 11.131], [6.154, 4.611, 11.131], [1.53, 3.08, 12.758], [4.626, 6.141, 12.758], [1.545, 0.002, 12.758], [4.608, 3.062, 12.76], [0.001, 1.536, 14.398], [3.08, 4.616, 14.395], [4.082, 0.533, 15.884], [2.074, 2.54, 15.883], [5.151, 3.609, 15.886], [1.008, 5.622, 15.888], [3.08, 4.612, 17.368], [6.158, 1.534, 17.381], [1.002, 3.608, 18.852], [5.151, 5.617, 18.855], [2.075, 0.531, 18.894], [4.082, 2.538, 18.894]]}, "structure_relaxed_in_r2scan": {"lattice_angstrom": [[6.157, 0.0, 0.0], [0.0, 6.157, 0.0], [-0.002, -3.085, 35.622]], "species": ["Rh", "Rh", "Sn", "Sn", "Sn", "Sn", "Rh", "Rh", "Rh", "Si", "Si", "Si", "Si", "C", "C", "C", "C", "Si", "Si", "Si", "Si", "C", "C", "C", "C", "Si", "Si", "Si", "Si", "C", "C", "C", "C", "Si", "Si", "Si", "Si", "C", "C", "C", "C", "Si", "Si", "Si", "Si", "C", "C", "C", "C", "Si", "Si", "Si", "Si", "C", "C", "C", "C", "Si", "Si", "Si", "Si", "C", "C", "C", "C", "Si", "Si", "Si", "Si", "C", "C", "C", "C", "Si", "Si", "Si", "Si", "C", "C", "C", "C", "Si", "Si", "Si", "Si", "Rh", "Rh", "Rh", "Rh", "Sn", "Sn", "Sn", "Sn", "Rh", "Rh", "Sn", "Sn", "Sn", "Sn", "Rh", "Rh", "Sn", "Sn", "Sn", "Sn"], "cartesian_positions_angstrom": [[3.079, 1.542, -15.396], [0.001, 4.62, -15.265], [1.601, -0.013, -13.746], [4.558, 3.095, -13.745], [4.693, 0.116, -13.667], [1.465, 2.967, -13.667], [6.158, 4.62, -12.205], [3.079, 4.62, -12.157], [3.079, 1.541, -12.131], [4.836, 1.541, -10.391], [1.322, 1.539, -10.391], [1.524, 4.619, -10.336], [4.634, 4.618, -10.336], [4.635, 3.077, -9.266], [1.524, 3.077, -9.266], [4.635, 0.004, -9.267], [1.524, 0.003, -9.266], [3.079, 3.069, -8.201], [3.08, 0.011, -8.201], [0.0, 6.15, -8.158], [6.158, 3.087, -8.158], [3.078, 4.618, -7.103], [3.079, 1.54, -7.096], [0.0, 1.54, -7.079], [6.158, 4.618, -7.068], [1.547, 4.618, -5.994], [4.61, 4.618, -5.995], [1.543, 1.54, -5.995], [4.614, 1.54, -5.995], [1.542, 0.001, -4.902], [1.542, 3.078, -4.902], [4.615, 0.0, -4.902], [4.615, 3.079, -4.902], [3.079, 3.079, -3.81], [3.079, 0.0, -3.81], [6.157, 3.079, -3.81], [6.157, 0.0, -3.81], [3.079, 4.618, -2.721], [3.079, 1.539, -2.721], [6.157, 4.618, -2.721], [6.157, 1.539, -2.721], [4.618, 1.539, -1.633], [4.618, 4.618, -1.633], [1.539, 1.539, -1.633], [1.539, 4.618, -1.633], [4.618, 3.079, -0.544], [4.618, 0.0, -0.544], [1.539, 3.079, -0.544], [1.539, 0.0, -0.544], [0.0, 0.0, 0.544], [0.0, 3.079, 0.544], [3.079, 0.0, 0.544], [3.079, 3.079, 0.544], [0.0, 1.539, 1.633], [0.0, 4.618, 1.633], [3.079, 1.539, 1.633], [3.079, 4.618, 1.633], [1.539, 4.618, 2.721], [1.539, 1.539, 2.721], [4.618, 4.618, 2.721], [4.618, 1.539, 2.721], [1.539, 0.0, 3.81], [1.539, 3.079, 3.81], [4.618, 0.0, 3.81], [4.618, 3.079, 3.81], [3.078, 3.078, 4.905], [3.078, 0.0, 4.905], [6.157, 3.079, 4.905], [6.157, -0.001, 4.905], [3.079, 1.539, 5.997], [3.079, 4.617, 5.997], [6.157, 4.617, 5.996], [6.157, 1.539, 5.997], [4.618, 4.617, 7.089], [4.618, 1.538, 7.091], [1.539, 1.538, 7.091], [1.539, 4.617, 7.089], [4.618, 3.079, 8.177], [1.539, 3.078, 8.178], [4.618, 6.155, 8.178], [1.539, 6.155, 8.177], [3.079, 6.175, 9.276], [3.079, 3.058, 9.276], [0.0, 6.135, 9.276], [6.157, 3.098, 9.276], [3.078, 4.616, 11.131], [6.156, 1.537, 11.124], [3.078, 1.538, 11.138], [6.156, 4.616, 11.151], [1.533, 3.082, 12.743], [4.622, 6.149, 12.743], [1.554, 0.015, 12.744], [4.603, 3.059, 12.744], [-0.001, 1.537, 14.341], [3.078, 4.615, 14.342], [4.073, 0.548, 15.825], [2.083, 2.524, 15.825], [5.166, 3.619, 15.854], [0.989, 5.61, 15.854], [3.078, 4.614, 17.313], [6.156, 1.536, 17.364], [0.987, 3.617, 18.758], [5.169, 5.611, 18.758], [2.086, 0.548, 18.821], [4.069, 2.523, 18.821]]}}, {"contact_face": "(110)", "contact_strains_percent": [1.5, -4.3], "area_angstrom2": 75.8, "formula": "C88Rh27Si97Sn36", "electron_barrier_eV": 0.79, "hole_barrier_eV": 1.43, "interface_energy_J_per_m2": 1.33, "k_mesh": [4, 4, 1], "largest_force_eV_per_angstrom": 0.183, "relaxation_settled": true, "thickest_mixed_layer_angstrom": 0.0, "contact_atoms": 63, "contact_atoms_over_3.6_angstrom_from_the_semiconductors": 41, "structure_from_the_learned_potential": {"lattice_angstrom": [[-6.157, 6.157, 0.0], [-3.079, -9.236, 0.0], [2.136, 2.272, 41.543]], "species": ["Sn", "Sn", "Sn", "Sn", "Sn", "Sn", "Sn", "Sn", "Sn", "Rh", "Rh", "Rh", "Rh", "Rh", "Rh", "Rh", "Si", "Si", "Si", "Si", "Si", "Si", "Si", "Si", "Si", "C", "C", "C", "C", "C", "C", "C", "C", "Si", "Si", "Si", "Si", "Si", "Si", "Si", "Si", "C", "C", "C", "C", "C", "C", "C", "C", "Si", "Si", "Si", "Si", "Si", "Si", "Si", "Si", "C", "C", "C", "C", "C", "C", "C", "C", "Si", "Si", "Si", "Si", "Si", "Si", "Si", "Si", "C", "C", "C", "C", "C", "C", "C", "C", "Si", "Si", "Si", "Si", "Si", "Si", "Si", "Si", "C", "C", "C", "C", "C", "C", "C", "C", "Si", "Si", "Si", "Si", "Si", "Si", "Si", "Si", "C", "C", "C", "C", "C", "C", "C", "C", "Si", "Si", "Si", "Si", "Si", "Si", "Si", "Si", "C", "C", "C", "C", "C", "C", "C", "C", "Si", "Si", "Si", "Si", "Si", "Si", "Si", "Si", "C", "C", "C", "C", "C", "C", "C", "C", "Si", "Si", "Si", "Si", "Si", "Si", "Si", "Si", "C", "C", "C", "C", "C", "C", "C", "C", "Si", "Si", "Si", "Si", "Si", "Si", "Si", "Si", "C", "C", "C", "C", "C", "C", "C", "C", "Si", "Si", "Si", "Si", "Si", "Si", "Si", "Si", "C", "C", "C", "C", "C", "C", "C", "C", "Si", "Si", "Si", "Si", "Si", "Si", "Si", "Si", "Rh", "Rh", "Rh", "Rh", "Rh", "Rh", "Rh", "Rh", "Sn", "Sn", "Sn", "Sn", "Sn", "Sn", "Sn", "Sn", "Sn", "Sn", "Sn", "Sn", "Rh", "Rh", "Rh", "Rh", "Rh", "Rh", "Sn", "Sn", "Sn", "Sn", "Sn", "Sn", "Sn", "Sn", "Sn", "Sn", "Sn", "Sn", "Rh", "Rh", "Rh", "Rh", "Rh", "Rh", "Sn", "Sn", "Sn"], "cartesian_positions_angstrom": [[-4.668, -5.402, -16.881], [-6.718, -3.479, -16.862], [-5.865, -0.288, -16.785], [-1.656, -4.288, -16.741], [-2.833, 0.951, -16.708], [-0.48, -1.341, -16.639], [-3.437, -1.947, -15.376], [-2.69, -7.65, -15.326], [-4.52, 2.814, -14.7], [-6.059, -2.1, -14.749], [-8.186, -3.834, -14.435], [-1.674, 0.034, -14.455], [-4.592, 0.211, -14.412], [-1.163, -2.866, -14.391], [-7.519, 0.441, -14.339], [-4.625, -6.136, -14.295], [-4.667, -3.86, -14.005], [-2.99, -6.109, -12.594], [-2.878, -3.122, -12.589], [-6.106, 0.027, -12.585], [-3.098, 0.039, -12.584], [-6.485, -3.081, -12.587], [-0.129, -0.034, -12.557], [-3.024, 3.087, -12.476], [-6.162, 3.105, -12.43], [-3.09, -1.546, -11.502], [-3.068, -7.687, -11.498], [-6.2, -1.535, -11.489], [-3.024, -4.621, -11.425], [-6.185, -4.591, -11.439], [-3.071, 1.54, -11.421], [-6.123, 1.537, -11.405], [-6.188, 4.641, -11.374], [-4.634, -1.557, -10.407], [-4.602, -4.594, -10.376], [-4.599, -7.684, -10.368], [-7.709, -1.526, -10.365], [-1.578, -1.532, -10.337], [-7.672, 1.536, -10.326], [-4.599, 1.539, -10.332], [-4.633, 4.632, -10.324], [-4.611, -6.141, -9.28], [-4.62, -3.069, -9.277], [-4.618, -0.02, -9.279], [-1.546, 0.015, -9.265], [-7.693, -0.005, -9.253], [-7.7, -3.06, -9.258], [-1.547, -3.074, -9.25], [-4.615, 3.084, -9.251], [-3.084, 0.001, -8.175], [-6.156, -3.07, -8.175], [-3.079, -6.151, -8.171], [-6.149, -6.15, -8.173], [-6.151, -0.008, -8.172], [-3.086, -3.074, -8.169], [-0.005, 0.008, -8.169], [-6.16, 3.084, -8.164], [-3.08, 1.543, -7.085], [-6.153, -4.611, -7.084], [-6.156, 1.538, -7.084], [-3.082, -4.614, -7.08], [-3.083, -7.691, -7.08], [-3.081, -1.535, -7.08], [-6.158, 4.624, -7.079], [-6.154, -1.539, -7.077], [-4.618, 1.542, -5.991], [-1.539, -4.618, -5.991], [-7.695, -4.614, -5.992], [-7.697, -1.538, -5.99], [-1.542, 1.541, -5.99], [-1.54, -1.537, -5.989], [-4.618, -4.615, -5.988], [-4.617, -1.537, -5.986], [-4.618, -3.077, -4.899], [-4.618, 0.003, -4.9], [-4.618, 3.081, -4.902], [-7.697, 0.001, -4.901], [-1.539, -3.078, -4.902], [-1.54, 0.002, -4.9], [-4.619, -6.155, -4.901], [-7.696, -3.077, -4.901], [-3.079, -6.157, -3.81], [-3.079, -3.079, -3.81], [-3.079, 0.0, -3.81], [-6.157, -3.079, -3.81], [-6.157, 0.0, -3.81], [-6.157, 3.079, -3.81], [0.0, 0.0, -3.81], [-6.157, -6.157, -3.81], [-3.079, -4.618, -2.721], [-3.079, -1.539, -2.721], [-3.079, 1.539, -2.721], [-6.157, -1.539, -2.721], [-6.157, 1.539, -2.721], [-6.157, 4.618, -2.721], [-3.079, -7.696, -2.721], [-6.157, -4.618, -2.721], [-7.696, -1.539, -1.633], [-1.539, -4.618, -1.633], [-1.539, -1.539, -1.633], [-4.618, -4.618, -1.633], [-4.618, -1.539, -1.633], [-4.618, 1.539, -1.633], [-7.696, -4.618, -1.633], [-1.539, 1.539, -1.633], [-7.696, 0.0, -0.544], [-1.539, -3.079, -0.544], [-1.539, 0.0, -0.544], [-4.618, -3.079, -0.544], [-4.618, 0.0, -0.544], [-4.618, 3.079, -0.544], [-7.696, -3.079, -0.544], [-4.618, -6.157, -0.544], [-6.157, -3.079, 0.544], [-6.157, 0.0, 0.544], [-6.157, 3.079, 0.544], [-3.079, -6.157, 0.544], [-3.079, -3.079, 0.544], [-3.079, 0.0, 0.544], [-6.157, -6.157, 0.544], [0.0, 0.0, 0.544], [-6.157, -1.539, 1.633], [-6.157, 1.539, 1.633], [-6.157, 4.618, 1.633], [-3.079, -4.618, 1.633], [-3.079, -1.539, 1.633], [-3.079, 1.539, 1.633], [-6.157, -4.618, 1.633], [-3.079, -7.696, 1.633], [-4.618, -4.618, 2.721], [-4.618, -1.539, 2.721], [-4.618, 1.539, 2.721], [-7.696, -1.539, 2.721], [-1.539, -4.618, 2.721], [-1.539, -1.539, 2.721], [-1.539, 1.539, 2.721], [-7.696, -4.618, 2.721], [-4.618, -3.079, 3.81], [-4.618, 0.0, 3.81], [-4.618, 3.079, 3.81], [-7.696, 0.0, 3.81], [-1.539, -3.079, 3.81], [-1.539, 0.0, 3.81], [-4.618, -6.157, 3.81], [-7.696, -3.079, 3.81], [-3.077, -6.16, 4.901], [-3.079, -3.081, 4.902], [-3.079, -0.002, 4.903], [-6.157, -3.081, 4.898], [-6.157, -0.001, 4.898], [-6.157, 3.077, 4.9], [0.001, -0.001, 4.903], [-3.078, 3.076, 4.9], [-6.157, -1.541, 5.982], [-6.153, -4.622, 5.987], [-6.161, 1.538, 5.988], [-3.08, 1.537, 5.993], [-3.078, -4.621, 5.992], [-6.155, 4.615, 5.991], [-3.085, -1.544, 5.994], [-3.072, -7.697, 5.994], [-1.54, -1.55, 7.079], [-4.615, -7.692, 7.08], [-4.626, 1.536, 7.082], [-1.54, -4.627, 7.086], [-7.687, -4.623, 7.081], [-4.632, -1.543, 7.085], [-7.682, -1.543, 7.086], [-4.616, -4.616, 7.085], [-1.539, -0.003, 8.152], [-1.548, -3.093, 8.173], [-4.653, -0.004, 8.171], [-7.66, -3.084, 8.171], [-4.615, 3.074, 8.174], [-4.608, -6.15, 8.176], [-7.689, -0.008, 8.183], [-4.627, -3.079, 8.183], [-3.101, 0.001, 9.219], [-9.212, -3.092, 9.219], [-6.165, 3.056, 9.259], [-3.091, -3.078, 9.271], [-6.146, -6.146, 9.265], [-3.065, -6.167, 9.274], [-6.176, -0.006, 9.314], [-6.138, -3.085, 9.318], [-6.137, 4.607, 10.281], [-3.096, 1.534, 10.284], [-3.097, -1.516, 10.314], [-3.061, -7.732, 10.317], [-3.079, -4.62, 10.355], [-6.178, 1.541, 10.414], [-6.133, -4.633, 10.422], [-6.16, -1.545, 10.433], [-1.52, -1.307, 11.341], [-1.555, 1.284, 11.343], [-4.577, 1.602, 11.443], [-4.658, 4.529, 11.445], [-4.574, -1.446, 11.524], [-1.592, -4.481, 11.543], [-7.745, -1.641, 11.534], [-4.554, -4.747, 11.558], [-2.325, -6.177, 13.013], [-3.88, -3.035, 13.049], [-1.217, -2.635, 13.258], [-8.214, -3.337, 13.282], [-4.134, 0.209, 13.28], [-4.629, 3.058, 13.297], [-4.967, -6.642, 13.27], [-6.192, -1.551, 13.562], [-1.558, -0.02, 13.913], [-5.884, -4.242, 14.111], [-6.463, 1.12, 14.11], [-5.753, 4.171, 15.529], [-3.514, 1.941, 15.531], [-3.618, -6.136, 15.613], [-2.559, -3.16, 15.614], [-4.584, -1.135, 15.643], [-7.76, -2.001, 15.664], [-5.685, -4.147, 17.07], [-1.547, -0.024, 17.088], [-6.654, 1.012, 17.07], [-6.164, -1.566, 17.896], [-5.159, -6.702, 17.899], [-1.02, -2.59, 17.89], [-8.225, -3.627, 17.915], [-4.105, 0.493, 17.898], [-3.089, -4.65, 17.882], [-2.584, -7.207, 18.71], [-4.633, 3.05, 18.68], [-3.596, -2.086, 18.679], [-0.528, -1.045, 20.192], [-5.663, -0.022, 20.18], [-4.643, -5.154, 20.175], [-6.674, -3.112, 20.182], [-2.57, 0.989, 20.177], [-1.538, -4.143, 20.176], [-4.637, 3.055, 21.668], [-3.59, -2.086, 21.65], [-2.582, -7.224, 21.703], [-8.187, -3.605, 22.502], [-4.116, 0.484, 22.458], [-3.084, -4.678, 22.439], [-1.014, -2.566, 22.496], [-6.173, -1.574, 22.469], [-5.158, -6.701, 22.452], [-1.523, 0.014, 23.27], [-6.682, 0.976, 23.284], [-5.653, -4.141, 23.266]]}, "structure_relaxed_in_r2scan": {"lattice_angstrom": [[-6.157, 6.157, 0.0], [-3.079, -9.236, 0.0], [2.129, 2.215, 41.691]], "species": ["Sn", "Sn", "Sn", "Sn", "Sn", "Sn", "Sn", "Sn", "Sn", "Rh", "Rh", "Rh", "Rh", "Rh", "Rh", "Rh", "Si", "Si", "Si", "Si", "Si", "Si", "Si", "Si", "Si", "C", "C", "C", "C", "C", "C", "C", "C", "Si", "Si", "Si", "Si", "Si", "Si", "Si", "Si", "C", "C", "C", "C", "C", "C", "C", "C", "Si", "Si", "Si", "Si", "Si", "Si", "Si", "Si", "C", "C", "C", "C", "C", "C", "C", "C", "Si", "Si", "Si", "Si", "Si", "Si", "Si", "Si", "C", "C", "C", "C", "C", "C", "C", "C", "Si", "Si", "Si", "Si", "Si", "Si", "Si", "Si", "C", "C", "C", "C", "C", "C", "C", "C", "Si", "Si", "Si", "Si", "Si", "Si", "Si", "Si", "C", "C", "C", "C", "C", "C", "C", "C", "Si", "Si", "Si", "Si", "Si", "Si", "Si", "Si", "C", "C", "C", "C", "C", "C", "C", "C", "Si", "Si", "Si", "Si", "Si", "Si", "Si", "Si", "C", "C", "C", "C", "C", "C", "C", "C", "Si", "Si", "Si", "Si", "Si", "Si", "Si", "Si", "C", "C", "C", "C", "C", "C", "C", "C", "Si", "Si", "Si", "Si", "Si", "Si", "Si", "Si", "C", "C", "C", "C", "C", "C", "C", "C", "Si", "Si", "Si", "Si", "Si", "Si", "Si", "Si", "C", "C", "C", "C", "C", "C", "C", "C", "Si", "Si", "Si", "Si", "Si", "Si", "Si", "Si", "Rh", "Rh", "Rh", "Rh", "Rh", "Rh", "Rh", "Rh", "Sn", "Sn", "Sn", "Sn", "Sn", "Sn", "Sn", "Sn", "Sn", "Sn", "Sn", "Sn", "Rh", "Rh", "Rh", "Rh", "Rh", "Rh", "Sn", "Sn", "Sn", "Sn", "Sn", "Sn", "Sn", "Sn", "Sn", "Sn", "Sn", "Sn", "Rh", "Rh", "Rh", "Rh", "Rh", "Rh", "Sn", "Sn", "Sn"], "cartesian_positions_angstrom": [[-4.667, -5.322, -16.881], [-6.751, -3.429, -16.885], [-5.872, -0.243, -16.775], [-1.673, -4.23, -16.739], [-2.906, 1.089, -16.63], [-0.49, -1.33, -16.624], [-3.436, -1.876, -15.423], [-2.699, -7.592, -15.374], [-4.544, 2.886, -14.616], [-6.031, -2.09, -14.736], [-8.223, -3.769, -14.485], [-1.692, 0.067, -14.467], [-4.595, 0.257, -14.407], [-1.212, -2.854, -14.376], [-7.495, 0.46, -14.35], [-4.616, -6.099, -14.308], [-4.622, -3.82, -14.0], [-2.999, -6.125, -12.588], [-2.869, -3.113, -12.56], [-6.089, 0.008, -12.572], [-3.109, 0.041, -12.575], [-6.517, -3.085, -12.588], [-0.119, -0.052, -12.554], [-2.961, 3.067, -12.463], [-6.235, 3.077, -12.413], [-3.089, -1.542, -11.488], [-3.064, -7.698, -11.487], [-6.205, -1.548, -11.475], [-3.022, -4.63, -11.419], [-6.185, -4.601, -11.448], [-3.07, 1.533, -11.406], [-6.133, 1.518, -11.392], [-6.182, 4.62, -11.37], [-4.637, -1.565, -10.398], [-4.603, -4.6, -10.371], [-4.597, -7.691, -10.359], [-7.708, -1.534, -10.351], [-1.573, -1.538, -10.33], [-7.677, 1.52, -10.313], [-4.604, 1.535, -10.322], [-4.631, 4.62, -10.321], [-4.61, -6.149, -9.274], [-4.618, -3.077, -9.273], [-4.618, -0.024, -9.273], [-1.544, 0.007, -9.257], [-7.692, -0.013, -9.239], [-7.697, -3.072, -9.252], [-1.55, -3.082, -9.245], [-4.616, 3.078, -9.244], [-3.085, -0.003, -8.172], [-6.154, -3.075, -8.173], [-3.079, -6.155, -8.166], [-6.149, -6.151, -8.171], [-6.149, -0.016, -8.167], [-3.086, -3.081, -8.165], [-0.003, 0.003, -8.167], [-6.161, 3.08, -8.162], [-3.081, 1.541, -7.085], [-6.156, -4.614, -7.08], [-6.154, 1.533, -7.084], [-3.082, -4.619, -7.074], [-3.085, -7.696, -7.077], [-3.076, -1.54, -7.078], [-6.158, 4.62, -7.078], [-6.153, -1.546, -7.072], [-4.618, 1.54, -5.99], [-1.537, -4.619, -5.991], [-7.696, -4.617, -5.99], [-7.698, -1.539, -5.99], [-1.544, 1.539, -5.988], [-1.539, -1.539, -5.987], [-4.62, -4.616, -5.987], [-4.615, -1.54, -5.987], [-4.617, -3.078, -4.897], [-4.617, -0.0, -4.899], [-4.618, 3.079, -4.9], [-7.697, -0.0, -4.9], [-1.539, -3.08, -4.9], [-1.54, 0.0, -4.899], [-4.619, -6.157, -4.899], [-7.696, -3.078, -4.9], [-3.079, -6.157, -3.81], [-3.079, -3.079, -3.81], [-3.079, 0.0, -3.81], [-6.157, -3.079, -3.81], [-6.157, 0.0, -3.81], [-6.157, 3.079, -3.81], [0.0, 0.0, -3.81], [-6.157, -6.157, -3.81], [-3.079, -4.618, -2.721], [-3.079, -1.539, -2.721], [-3.079, 1.539, -2.721], [-6.157, -1.539, -2.721], [-6.157, 1.539, -2.721], [-6.157, 4.618, -2.721], [-3.079, -7.696, -2.721], [-6.157, -4.618, -2.721], [-7.696, -1.539, -1.633], [-1.539, -4.618, -1.633], [-1.539, -1.539, -1.633], [-4.618, -4.618, -1.633], [-4.618, -1.539, -1.633], [-4.618, 1.539, -1.633], [-7.696, -4.618, -1.633], [-1.539, 1.539, -1.633], [-7.696, 0.0, -0.544], [-1.539, -3.079, -0.544], [-1.539, 0.0, -0.544], [-4.618, -3.079, -0.544], [-4.618, 0.0, -0.544], [-4.618, 3.079, -0.544], [-7.696, -3.079, -0.544], [-4.618, -6.157, -0.544], [-6.157, -3.079, 0.544], [-6.157, 0.0, 0.544], [-6.157, 3.079, 0.544], [-3.079, -6.157, 0.544], [-3.079, -3.079, 0.544], [-3.079, 0.0, 0.544], [-6.157, -6.157, 0.544], [0.0, 0.0, 0.544], [-6.157, -1.539, 1.633], [-6.157, 1.539, 1.633], [-6.157, 4.618, 1.633], [-3.079, -4.618, 1.633], [-3.079, -1.539, 1.633], [-3.079, 1.539, 1.633], [-6.157, -4.618, 1.633], [-3.079, -7.696, 1.633], [-4.618, -4.618, 2.721], [-4.618, -1.539, 2.721], [-4.618, 1.539, 2.721], [-7.696, -1.539, 2.721], [-1.539, -4.618, 2.721], [-1.539, -1.539, 2.721], [-1.539, 1.539, 2.721], [-7.696, -4.618, 2.721], [-4.618, -3.079, 3.81], [-4.618, 0.0, 3.81], [-4.618, 3.079, 3.81], [-7.696, 0.0, 3.81], [-1.539, -3.079, 3.81], [-1.539, 0.0, 3.81], [-4.618, -6.157, 3.81], [-7.696, -3.079, 3.81], [-3.078, -6.159, 4.902], [-3.08, -3.078, 4.902], [-3.079, -0.001, 4.902], [-6.157, -3.079, 4.898], [-6.157, 0.0, 4.899], [-6.156, 3.079, 4.899], [0.001, -0.0, 4.902], [-3.079, 3.077, 4.9], [-6.158, -1.539, 5.983], [-6.154, -4.62, 5.986], [-6.16, 1.541, 5.987], [-3.079, 1.539, 5.991], [-3.08, -4.619, 5.988], [-6.156, 4.617, 5.991], [-3.087, -1.54, 5.994], [-3.072, -7.697, 5.994], [-1.542, -1.547, 7.075], [-4.615, -7.69, 7.076], [-4.624, 1.537, 7.078], [-1.541, -4.623, 7.079], [-7.69, -4.617, 7.077], [-4.633, -1.539, 7.085], [-7.683, -1.541, 7.084], [-4.618, -4.614, 7.081], [-1.538, -0.001, 8.148], [-1.55, -3.089, 8.168], [-4.645, 0.0, 8.172], [-7.672, -3.08, 8.171], [-4.616, 3.078, 8.165], [-4.606, -6.148, 8.17], [-7.683, -0.003, 8.173], [-4.636, -3.076, 8.175], [-3.092, 0.002, 9.215], [-9.221, -3.082, 9.218], [-6.162, 3.058, 9.244], [-3.104, -3.078, 9.252], [-6.149, -6.139, 9.249], [-3.054, -6.157, 9.257], [-6.173, -0.004, 9.31], [-6.149, -3.076, 9.314], [-6.147, 4.616, 10.272], [-3.087, 1.537, 10.274], [-3.099, -1.518, 10.315], [-3.061, -7.719, 10.322], [-3.079, -4.615, 10.333], [-6.164, 1.548, 10.397], [-6.148, -4.629, 10.405], [-6.166, -1.54, 10.426], [-1.53, -1.546, 11.33], [-1.55, 1.542, 11.335], [-4.569, 1.589, 11.445], [-4.667, 4.534, 11.447], [-4.595, -1.434, 11.536], [-1.574, -4.454, 11.506], [-7.736, -1.641, 11.561], [-4.576, -4.758, 11.523], [-2.33, -6.071, 12.992], [-3.852, -3.102, 13.017], [-1.236, -2.652, 13.301], [-8.173, -3.372, 13.304], [-4.161, 0.219, 13.302], [-4.625, 3.049, 13.302], [-4.933, -6.584, 13.307], [-6.196, -1.553, 13.563], [-1.544, 0.001, 13.652], [-5.855, -4.22, 14.157], [-6.47, 1.12, 14.154], [-5.777, 4.22, 15.51], [-3.464, 1.899, 15.503], [-3.581, -6.157, 15.644], [-2.579, -3.126, 15.644], [-4.6, -1.098, 15.696], [-7.732, -2.018, 15.716], [-5.688, -4.148, 17.1], [-1.535, -0.014, 17.227], [-6.645, 1.04, 17.104], [-6.151, -1.546, 17.945], [-5.163, -6.709, 17.927], [-1.013, -2.561, 17.926], [-8.201, -3.594, 18.037], [-4.109, 0.503, 17.99], [-3.092, -4.64, 17.914], [-2.56, -7.17, 18.795], [-4.63, 3.064, 18.753], [-3.587, -2.082, 18.755], [-0.507, -1.036, 20.309], [-5.657, 0.01, 20.248], [-4.622, -5.152, 20.216], [-6.653, -3.085, 20.237], [-2.566, 1.0, 20.281], [-1.544, -4.108, 20.258], [-4.644, 3.073, 21.777], [-3.556, -2.041, 21.741], [-2.569, -7.202, 21.795], [-8.165, -3.574, 22.715], [-4.124, 0.52, 22.606], [-3.06, -4.652, 22.57], [-1.013, -2.535, 22.627], [-6.144, -1.553, 22.458], [-5.142, -6.665, 22.478], [-1.52, 0.072, 23.388], [-6.692, 0.965, 23.384], [-5.616, -4.107, 23.236]]}}], "notes_on_the_results": {"notes": ["the search could add or remove atoms at the chemical potentials given, as if from a reservoir, and the interface energy includes what that gained; had the two crystals been their only source, with pure elements left over, the same cells would give 2.13 J/m², or less if those elements reacted in turn"]}, "run_times": ["structure search with the learned potential PET-MAD, 3 runs (105 to 248 atoms): 344 to 967 s each on 16 vCPUs (AMD EPYC).", "r²SCAN relaxation in our DFT code, 2 runs (105 to 248 atoms): 128 to 650 s each on 16 vCPUs (AMD EPYC, Intel Xeon).", "r²SCAN single point in our DFT code (105 atoms): 430 s on 16 vCPUs (Intel Xeon).", "r²SCAN single point in our DFT code (248 atoms): 622 s on 16 vCPUs (Intel Xeon)."]}